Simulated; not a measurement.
{"formula": "YMgAg", "space_group": "P-62m", "property": "orbital make-up of the electronic states", "method": {"name": "r²SCAN, with Löwdin's projections of the states", "program": "our DFT code", "known_error": "In our tests on 61 crystals, our DFT code and VASP agreed within 0.05 eV on a centre and 1 point on a share nine times in ten, but another choice of orbitals often changes a share by 10 to 60% of itself, and typically moves a centre by 0.1 eV, or by 0.3 for an early metal's d and 0.7 for a metal's p."}, "notes": ["Our DFT code projects the states on free atoms' orbitals, made orthogonal by Löwdin's method, and our own script averages over energy, so counts and shares are approximate.", "A shell's centre is the mean energy of the middle 80% of its filled states, over all its element's atoms, and its marks are the means around their 10% and 90% points. Its count includes its share of the bonds, so a formally empty shell has one too.", "Energies are from the Fermi level, and states are counted down to −12 eV, or −17 for Y 4d. A shell may have gaps between its marks, so its centre is a mean and needn't be a level. Weight in a distant band can pull a mark far out, and the centre too.", "Densities of states are of both spins, and are converged to about 5%, except beside narrow peaks and in dips. Those at the Fermi level are averaged over about 0.1 eV, so beside a steep edge they take in its tail.", "The rest of the states lies in shells that aren't named, such as most elements' outer s, or in no orbital, as between the atoms. Most metals' empty p shells aren't projected on, so their neighbours' counts and shares take in part of that weight.", "The d shell of Y is wide enough to take in part of the neighbours' states, so its weight in the filled states and at the Fermi level can be too high."], "values": {"filled_shells": {"Y 4d": {"electrons_per_atom": 2.3, "centre_eV": -1.53, "lower_mark_eV": -4.7, "upper_mark_eV": -0.2}, "Ag 4d": {"electrons_per_atom": 9.8, "centre_eV": -5.34, "lower_mark_eV": -5.6, "upper_mark_eV": -5.1}}, "states_at_the_fermi_level_per_eV_per_atom": 0.79, "mean_states_per_eV_per_atom_in_ranges_from_the_fermi_level": {"−1.5 to 0 eV": 0.54, "−0.3 to 0 eV": 0.92, "0 to 0.3 eV": 0.8, "0 to 1.5 eV": 0.68}, "shares_at_the_fermi_level_percent": {"Y 4d": 59, "Ag 4d": 2, "the rest": 39}, "states_at_the_fermi_level_per_eV_per_atom_of_its_element": {"Y 4d": 1.39, "Ag 4d": 0.049}}, "structure": {"cell": {"a": 7.699, "c": 4.118}, "sites": [["Y", "3f", 0.413, 0, 0], ["Mg", "3g", 0.7552, 0, 0.5], ["Ag", "1a", 0, 0, 0], ["Ag", "2d", "1/3", "2/3", 0.5]], "relaxed_in": "r²SCAN", "starting_structure": "a measured one from the Crystallography Open Database"}, "ground_state": {"method": "r²SCAN", "program": "our DFT code", "energy_above_hull_meV_per_atom": 0, "magnetic_order": "none"}, "notes_on_the_results": {"notes": ["Within 1.5 eV of the Fermi level the density of states, per eV and atom and averaged over about 0.1 eV, is highest (1.15) at +1.45 eV. Within 1.5 eV of the Fermi level it is lowest (0.22) at −1.30 eV."]}, "run_times": {"this_property": ["Our DFT code, r²SCAN single point with density of states (9 atoms, 324 k-points, 1,600-point k-mesh for the density of states): 22 s on 16 vCPUs (AMD EPYC)."]}}